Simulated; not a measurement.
{"formula": "V3Ge", "space_group": "Pm-3n", "property": "the elastic constants, and the bulk, shear and Young's moduli, in a hybrid", "method": {"name": "small strains in a hybrid, starting from the crystal as relaxed in r²SCANh", "program": "dft", "run_in": "r²SCANh", "as_run": ["There are no elastic constants in r²SCANh. It has moments and next to no gap there, and r²SCAN doesn't end in one state on the two k-meshes, so it can't correct for the coarse one."], "in_general": "The crystal is strained slightly along each independent direction, in the hybrid that relaxed it and its own magnetic order. Each cell's atoms are relaxed on a coarse k-mesh, and r²SCAN's change of stress on a fine one corrects for that, except in a magnetic or correlated insulator, or where a strain nearly closes r²SCAN's gap. The moduli are Hill's means at 0 K. The DFT code relaxes the crystal and each strained cell's atoms, and gives the stresses. Our own scripts combine them and fit the constants."}, "structure": {"cell": {"a": 4.736}, "sites": [["V", "6c", 0.25, 0, 0.5], ["Ge", "2a", 0, 0, 0]], "relaxed_in": "r²SCANh", "starting_structure": "a measured one from the Crystallography Open Database"}, "values": {"bulk_modulus_in_GPa": null, "shear_modulus_in_GPa": null, "Young's_modulus_in_GPa": null}, "notes_on_the_results": {"notes": ["There are no elastic constants in r²SCANh. It has moments and next to no gap there, and r²SCAN doesn't end in one state on the two k-meshes, so it can't correct for the coarse one."], "on_the_method": {"caveats": ["Its ground state is ferrimagnetic by opposed spins, unequal in size or number, on sites that are all alike in the starting structure."]}}}